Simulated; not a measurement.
{"formula": "HfPt2Ga2", "space_group": "Pmmn", "property": "orbital make-up of the electronic states", "method": {"name": "r²SCAN, with Löwdin's projections of the states", "program": "our DFT code", "known_error": "In our tests on 61 crystals, our DFT code and VASP agreed within 0.05 eV on a centre and 1 point on a share nine times in ten, but another choice of orbitals often changes a share by 10 to 60% of itself, and typically moves a centre by 0.1 eV, or by 0.3 for an early metal's d and 0.7 for a metal's p."}, "notes": ["Our DFT code projects the states on free atoms' orbitals, made orthogonal by Löwdin's method, and our own script averages over energy, so counts and shares are approximate.", "A shell's centre is the mean energy of the middle 80% of its filled states, over all its element's atoms, and its marks are the means around their 10% and 90% points. Its count includes its share of the bonds, so a formally empty shell has one too.", "Energies are from the Fermi level, and states are counted down to −12 eV, or −17 for Hf 5d, Ga 4s and Ga 4p. A shell may have gaps between its marks, so its centre is a mean and needn't be a level. Weight in a distant band can pull a mark far out, and the centre too.", "Densities of states are of both spins, and are converged to about 5%, except beside narrow peaks and in dips. Those at the Fermi level are averaged over about 0.1 eV, so beside a steep edge they take in its tail.", "The rest of the states lies in shells that aren't named, such as most elements' outer s, or in no orbital, as between the atoms. Most metals' empty p shells aren't projected on, so their neighbours' counts and shares take in part of that weight.", "These states are calculated without spin–orbit coupling, which would split Hf 5d and Pt 5d."], "structure": {"origin_choice": 2, "cell": {"a": 4.343, "b": 4.38, "c": 9.388}, "sites": [["Hf", "2a", 0.25, 0.25, 0.1878], ["Pt", "2b", 0.25, 0.75, 0.0301], ["Pt", "2b", 0.25, 0.75, 0.6487], ["Ga", "2a", 0.25, 0.25, 0.5121], ["Ga", "2a", 0.25, 0.25, 0.8177]], "relaxed_in": "r²SCAN", "starting_structure": "a calculated one from the Alexandria database"}, "values": {"filled_shells": {"Hf 5d": {"electrons_per_atom": 2.9, "centre_eV": -3.35, "lower_mark_eV": -6.7, "upper_mark_eV": -0.5}, "Pt 5d": {"electrons_per_atom": 8.9, "centre_eV": -4.12, "lower_mark_eV": -5.7, "upper_mark_eV": -2.5}, "Ga 4s": {"electrons_per_atom": 1.1, "centre_eV": -6.96, "lower_mark_eV": -9.5, "upper_mark_eV": -2.0}, "Ga 4p": {"electrons_per_atom": 2.2, "centre_eV": -3.68, "lower_mark_eV": -7.5, "upper_mark_eV": -0.6}}, "states_at_the_fermi_level_per_eV_per_atom": 0.42, "mean_states_per_eV_per_atom_in_ranges_from_the_fermi_level": {"−1.5 to 0 eV": 0.43, "−0.3 to 0 eV": 0.43, "0 to 0.3 eV": 0.33, "0 to 1.5 eV": 0.37}, "shares_at_the_fermi_level_percent": {"Hf 5d": 31, "Ga 4p": 31, "Pt 5d": 24, "Ga 4s": 4, "the rest": 10}, "states_at_the_fermi_level_per_eV_per_atom_of_its_element": {"Hf 5d": 0.65, "Pt 5d": 0.25, "Ga 4s": 0.044, "Ga 4p": 0.32}}, "ground_state": {"method": "r²SCAN", "program": "our DFT code", "energy_above_hull_meV_per_atom": 90, "magnetic_order": "none"}, "notes_on_the_results": {"notes": ["Within 1.5 eV of the Fermi level the density of states, per eV and atom and averaged over about 0.1 eV, is highest (0.50) at +1.10 eV. Within 1.5 eV of the Fermi level it is lowest (0.26) at +0.30 eV."]}, "run_times": {"this_property": ["Our DFT code, r²SCAN single point with density of states (10 atoms, 256 k-points, 1,575-point k-mesh for the density of states): 16 s on 16 vCPUs (AMD EPYC)."]}}